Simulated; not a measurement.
{"formula": "CaSc2S4", "space_group": "Fd-3m", "property": "elastic stiffness", "method": {"name": "r²SCAN, from the stresses under strains of about 1% with the atoms relaxed, at 0 K", "program": "dft", "known_error": "In our tests of r²SCAN on semiconductors and insulators without moments, the bulk modulus was typically 6% from the measured one (167 crystals), and the shear modulus 4%, mostly too high (57)."}, "notes": ["The constants are the independent ones, in Voigt's notation.", "The first three moduli are a polycrystal's, as Hill's means of Reuss's and Voigt's bounds, and they give the sound speeds and the Debye temperature. The hydrostatic bulk modulus is a single crystal's, in the limit of zero pressure. The minimum conductivity is Cahill's estimate of what vibrations alone would carry in the same solid fully disordered, at high temperature, and isn't the crystal's.", "An elastically stable crystal can still have unstable vibrations.", "The remaining notes are on the crystal's structure and ground state.", "The gap in r²SCAN is typically 20 to 30% too narrow, by our tests."], "caution": "Some of these results are doubtful; see the notes after them.", "structure": {"origin_choice": 2, "cell": {"a": 11.017}, "sites": [["Ca", "8a", 0.125, 0.125, 0.125], ["Sc", "16d", 0.5, 0.5, 0.5], ["S", "32e", 0.2643, 0.2643, 0.2643]], "relaxed_in": "r²SCAN", "starting_structure": "a guess, made by putting other elements into another crystal's structure, and relaxing or resizing it with learned potentials"}, "values": {"bulk_modulus_GPa": 68.6, "shear_modulus_GPa": 14.2, "young_modulus_GPa": 39.9, "poisson_ratio": 0.4, "elastically_stable": true, "elastic_constants_GPa": {"C11": 74.9, "C12": 65.4, "C44": 28.4}, "density_g_per_cm3": 2.57, "hydrostatic_bulk_modulus_GPa": 68.6, "bulk_modulus_bounds_GPa": [68.6, 68.6], "shear_modulus_bounds_GPa": [9.5, 18.9], "universal_anisotropy_index": 5.0, "bulk_over_shear_modulus": 4.83, "young_moduli_along_x_y_z_GPa": [13.9, 13.9, 13.9], "linear_compressibilities_along_x_y_z_per_TPa": [4.86, 4.86, 4.86], "longitudinal_sound_speed_km_per_s": 5.84, "transverse_sound_speed_km_per_s": 2.35, "mean_sound_speed_km_per_s": 2.67, "debye_temperature_K": 276, "minimum_lattice_thermal_conductivity_W_per_m_K": 0.71}, "ground_state": {"method": "r²SCAN", "program": "dft", "energy_above_hull_meV_per_atom": 75, "magnetic_order": "none"}, "notes_on_the_results": {"notes": ["The crystal is so anisotropic that its polycrystal's shear modulus, and what follows from that, is only a rough guide.", "The remaining notes are on the crystal's structure and ground state.", "The crystal lies 75 meV per atom above another structure of this formula, a measured one (COD 2106988) in space group Pnma."]}, "run_times": {"this_property": ["r²SCAN relaxation in a fixed cell for the elastic constants, 2 runs (14 atoms, 4×4×4 k-mesh, 3 steps): 10 to 11 s each on 16 vCPUs (Intel Xeon).", "r²SCAN relaxation in a fixed cell for the elastic constants (14 atoms, 4×4×4 k-mesh, 1 step): 19 s on 4 vCPUs (Intel Xeon).", "Together these used 6.9 vCPU-minutes."]}}